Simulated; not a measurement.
{"series": "The I1 stacking fault on (0 0 0 1) in wurtzite InN, by biaxial strain", "what_changes": "the biaxial strain", "about": "These values are gathered from the members' own records, and the series may have further members that aren't given here. A pair of members is compared in the methods that have both. The methods disagree on it if two put it in opposite orders, each by more than any stated margin, and it's otherwise too close to tell if one is within that margin. Signs are counted likewise. A percentage is null where the mean size is within the margin. Agreement between methods doesn't show that they're right.", "quantities": [{"quantity": "the fault's energy, in mJ/m²", "methods_and_checks": [{"for": ["−2% of biaxial strain", "+2% of biaxial strain"], "about": "r²SCAN relaxed a member in the DFT code, with plane waves and PAW, and any other functional is a single point on that structure, scaled to its own volume but for HSE06 and TASK. The strain lies in the fault's plane, and the crystal is free along the normal. Against measured intrinsic, I2 and single Shockley faults in 20 semiconductors, the median error was 10% (6 mJ/m²) in r²SCAN, 11% in HSE06, 18% in PBEsol and 29% in LDA. r²SCAN missed by a factor of 1.7 to 4.6 in ZnO, where it was low, and in GaN, InN, BeO, ZnS and ZnSe, where it was high. Other stackings' energies weren't checked. The effect of strain or of carriers hasn't been checked against measurements."}, {"for": ["none"], "about": "r²SCAN relaxed a member in the DFT code, with plane waves and PAW, and any other functional is a single point on that structure, scaled to its own volume but for HSE06 and TASK. Against measured intrinsic, I2 and single Shockley faults in 20 semiconductors, the median error was 10% (6 mJ/m²) in r²SCAN, 11% in HSE06, 18% in PBEsol and 29% in LDA. r²SCAN missed by a factor of 1.7 to 4.6 in ZnO, where it was low, and in GaN, InN, BeO, ZnS and ZnSe, where it was high. Other stackings' energies weren't checked."}], "members": [{"member": "−2% of biaxial strain", "r2SCAN": 32.4, "HSE06": 38.9, "PBEsol": 26.4, "LDA": 26.7}, {"member": "none", "r2SCAN": 42.0, "HSE06": 50.7, "PBEsol": 34.4, "LDA": 34.3}, {"member": "+2% of biaxial strain", "r2SCAN": 56.0, "HSE06": 66.9, "PBEsol": 46.4, "LDA": 46.5}], "agreement": {"margin": 2.0, "all methods": {"on_each_member's_sign": {"agree": 3, "disagree": 0}, "on_each_pair's_order": {"agree": 3, "disagree": 0}}, "HSE06 against r2SCAN": {"on_each_member's_sign": {"agree": 3, "disagree": 0}, "on_each_pair's_order": {"agree": 3, "disagree": 0}, "mean_difference": 8.7, "mean_absolute_difference_as_percent_of_the_mean_size": 20.0, "mean_absolute_difference_in_changes_between_members_as_percent_of_their_mean_size": 18.6}, "PBEsol against r2SCAN": {"on_each_member's_sign": {"agree": 3, "disagree": 0}, "on_each_pair's_order": {"agree": 3, "disagree": 0}, "mean_difference": -7.73, "mean_absolute_difference_as_percent_of_the_mean_size": 17.8, "mean_absolute_difference_in_changes_between_members_as_percent_of_their_mean_size": 15.3}, "LDA against r2SCAN": {"on_each_member's_sign": {"agree": 3, "disagree": 0}, "on_each_pair's_order": {"agree": 3, "disagree": 0}, "mean_difference": -7.63, "mean_absolute_difference_as_percent_of_the_mean_size": 17.6, "mean_absolute_difference_in_changes_between_members_as_percent_of_their_mean_size": 16.1}}}, {"quantity": "the narrowing of the gap in the repeated cell, in eV", "methods_and_checks": [{"for": ["−2% of biaxial strain", "+2% of biaxial strain"], "about": "Repeating the fault confines an edge that it doesn't bind, which lessens a narrowing or makes it negative. A lone fault has no such part. r²SCAN relaxed a member in the DFT code, with plane waves and PAW, and any other functional is a single point on that structure, scaled to its own volume but for HSE06 and TASK. Against 12 measured falls of an exciton's energy at stacking faults, HSE06's narrowing had a median error of 23% (0.03 eV). It was within 15% for six of seven faults in 4H-SiC and 78% too large for the (4,1) fault, and 31 to 52% too small in GaN, ZnO and GaAs. Other boundaries' levels weren't checked. Cells half as long again moved five narrowings by 0.02 eV (14%) on average, and more than doubled 3C-SiC's, which is polar. The effect of strain or of carriers hasn't been checked against measurements."}, {"for": ["none"], "about": "Repeating the fault confines an edge that it doesn't bind, which lessens a narrowing or makes it negative. A lone fault has no such part. r²SCAN relaxed a member in the DFT code, with plane waves and PAW, and any other functional is a single point on that structure, scaled to its own volume but for HSE06 and TASK. Against 12 measured falls of an exciton's energy at stacking faults, HSE06's narrowing had a median error of 23% (0.03 eV). It was within 15% for six of seven faults in 4H-SiC and 78% too large for the (4,1) fault, and 31 to 52% too small in GaN, ZnO and GaAs. Other boundaries' levels weren't checked. Cells half as long again moved five narrowings by 0.02 eV (14%) on average, and more than doubled 3C-SiC's, which is polar."}], "members": [{"member": "−2% of biaxial strain", "HSE06": 0.02, "TASK": 0.022}, {"member": "none", "HSE06": 0.032, "r2SCAN": 0.025, "TASK": 0.036}, {"member": "+2% of biaxial strain", "HSE06": 0.027, "r2SCAN": 0.081, "TASK": 0.029}], "agreement": {"margin": 0.01, "all methods": {"on_each_member's_sign": {"agree": 3, "disagree": 0}, "on_each_pair's_order": {"agree": 1, "disagree": 0, "too_close_to_tell": 2}}, "TASK against HSE06": {"on_each_member's_sign": {"agree": 3, "disagree": 0}, "on_each_pair's_order": {"agree": 1, "disagree": 0, "too_close_to_tell": 2}, "mean_difference": 0.00267, "mean_absolute_difference_as_percent_of_the_mean_size": 10.1, "mean_absolute_difference_in_changes_between_members_as_percent_of_their_mean_size": null}, "r2SCAN against HSE06": {"on_each_member's_sign": {"agree": 2, "disagree": 0}, "on_each_pair's_order": {"agree": 0, "disagree": 0, "too_close_to_tell": 1}, "mean_difference": 0.0235, "mean_absolute_difference_as_percent_of_the_mean_size": 103.4, "mean_absolute_difference_in_changes_between_members_as_percent_of_their_mean_size": null}}}]}